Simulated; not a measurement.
{"formula": "Mg7Si8O22(O2)", "space_group": "C2/m", "property": "orbital make-up of the electronic states", "method": {"name": "r²SCAN, with Löwdin's projections of the states", "program": "our DFT code", "known_error": "In our tests on 61 crystals, our DFT code and VASP agreed within 0.05 eV on a centre and 1 point on a share nine times in ten, but another choice of orbitals often changes a share by 10 to 60% of itself, and typically moves a centre by 0.1 eV, or by 0.3 for an early metal's d and 0.7 for a metal's p."}, "notes": ["Our DFT code projects the states on free atoms' orbitals, made orthogonal by Löwdin's method, and our own script averages over energy, so counts and shares are approximate.", "A shell's centre is the mean energy of the middle 80% of its filled states, over all its element's atoms, and its marks are the means around their 10% and 90% points. Its count includes its share of the bonds, so a formally empty shell has one too.", "What a shell has below the lowest energy that is counted, as in the 2s bands of N, O and F, is left out, so its count can be short.", "Energies are from the valence-band top, and states are counted down to −12 eV. A shell may have gaps between its marks, so its centre is a mean and needn't be a level. Weight in a distant band can pull a mark far out, and the centre too.", "The shares of the highest filled and the lowest empty state are means over any states that are degenerate with them. Those within 0.3 eV can differ, since a flatter band nearby can outweigh that state.", "The rest of the states lies in shells that aren't named, such as most elements' outer s, or in no orbital, as between the atoms. Most metals' empty p shells aren't projected on, so their neighbours' counts and shares take in part of that weight.", "The remaining notes are on the crystal's structure and ground state.", "The gap in r²SCAN is typically 20 to 30% too narrow, by our tests."], "values": {"filled_shells": {"Si 3p": {"electrons_per_atom": 0.9, "centre_eV": -5.29, "lower_mark_eV": -7.6, "upper_mark_eV": -2.9}, "O 2p": {"electrons_per_atom": 5.2, "centre_eV": -3.41, "lower_mark_eV": -6.7, "upper_mark_eV": -1.4}}, "shares_within_0.3_eV_of_the_valence_band_top_percent": {"O 2p": 97, "the rest": 3}, "shares_within_0.3_eV_of_the_conduction_band_bottom_percent": {"O 2p": 79, "Si 3p": 3, "the rest": 18}, "shares_of_the_highest_filled_state_percent": {"O 2p": 97, "the rest": 3}, "shares_of_the_lowest_empty_state_percent": {"O 2p": 75, "Si 3p": 3, "the rest": 21}}, "structure": {"cell": {"a": 9.611, "b": 18.12, "c": 5.268, "beta": 100.28}, "sites": [["Mg", "2a", 0, 0, 0], ["Mg", "4g", 0, 0.1799, 0], ["Mg", "4h", 0, 0.0999, 0.5], ["Mg", "4h", 0, 0.2638, 0.5], ["Si", "8j", 0.2062, 0.3288, 0.2451], ["Si", "8j", 0.2179, 0.4155, 0.7543], ["O", "4i", 0.0673, 0, 0.6089], ["O", "4i", 0.3351, 0, 0.2918], ["O", "8j", 0.1119, 0.0896, 0.1893], ["O", "8j", 0.1178, 0.254, 0.2207], ["O", "8j", 0.1221, 0.1786, 0.7038], ["O", "8j", 0.1526, 0.3654, 0.5018], ["O", "8j", 0.157, 0.3822, -0.0025]], "relaxed_in": "r²SCAN", "starting_structure": "a calculated one from the Alexandria database"}, "ground_state": {"method": "r²SCAN", "program": "our DFT code", "energy_above_hull_meV_per_atom": 50, "magnetic_order": "none"}, "run_times": {"this_property": ["Our DFT code, r²SCAN single point with density of states (39 atoms, 45 k-points, 539-point k-mesh for the density of states): 72 s on 16 vCPUs (AMD EPYC)."]}}